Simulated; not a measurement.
{"formula": "Bi3CuO6", "space_group": "P2_1", "property": "magnetic ground state among collinear orders", "method": {"name": "r²SCAN+U (U = 3 eV on Cu)", "program": "dft", "known_error": "It can choose the wrong order, or give one to a crystal that really has none, and on three antiferromagnets of divalent Cu in our tests, r²SCAN with a U made the strongest coupling 1.3 to 1.9 times the measured one. Its competing phases and elements may have used one too. Put on one zero, their energies agreed within 0.13 meV per atom in nine of ten, but about one magnetic run in fifty ended in another state."}, "notes": ["The moments are spins alone, and a site's is that within a sphere whose radius is about 0.4 of its atom's shortest bond.", "A label such as Bi3 counts that element's sites, in the structure's order.", "The values with spin–orbit coupling rest on a further run, with no atom moved and the spins started along c. All the others leave it out.", "In our tests on ten oxides and oxychlorides of divalent Cu, the gap in r²SCAN with a U missed measured ones by 0.4 eV on average, and was from 1.0 too narrow to 0.4 too wide.", "Where Cu is beyond divalent, the gap and the moments can be false: r²SCAN with a U gave both to LaCuO₃, whose films are paramagnetic metals (Wang et al., arXiv:2504.07369, 2025).", "With a U, an order of the d orbitals can distort a crystal far more than it really does."], "caution": "Some of these results are doubtful; see the notes after them.", "structure": {"cell": {"a": 7.266, "b": 5.637, "c": 7.648, "beta": 104.52}, "sites": [["Bi", "2a", 0.087, 0, 0.3906], ["Bi", "2a", 0.18, 0.9121, 0.9458], ["Bi", "2a", 0.4107, 0.4961, 0.6505], ["Cu", "2a", 0.4284, 0.4715, 0.1435], ["O", "2a", 0.0213, 0.5886, 0.9237], ["O", "2a", 0.1541, 0.7319, 0.6171], ["O", "2a", 0.1673, 0.2595, 0.6542], ["O", "2a", 0.334, 0.7688, 0.2132], ["O", "2a", 0.4327, 0.3294, 0.3792], ["O", "2a", 0.4786, 0.658, 0.9284]], "relaxed_in": "r²SCAN+U (U = 3 eV on Cu)", "starting_structure": "a calculated one from the Alexandria database"}, "values": {"magnetic_order": "antiferromagnetic", "kind_of_order_is_decided_in_this_method": true, "net_moment_μB_per_formula_unit": 0.0, "site_moments_μB": {"Bi3": [0.05, -0.05], "Cu": [0.58, -0.58], "O4": [0.13, -0.13], "O3": [0.1, -0.1], "O2": [0.03, -0.03], "O5": [0.12, -0.12]}, "with_spin_orbit": {"sizes_of_spin_moments_μB": {"Cu": 0.58}}, "without_it_on_the_same_k_points": {"sizes_of_spin_moments_μB": {"Cu": 0.58}}, "list_of_orders": [{"order": "the ground state's order (spins opposed in all of the Cu–Cu pairs at 3.87 Å, all at 5.99 Å and none at 6.68 Å)", "energy_meV_per_magnetic_atom": -87}, {"order": "spins opposed in all of the Cu–Cu pairs at 3.87 Å, all at 5.99 Å and all at 6.68 Å", "energy_meV_per_magnetic_atom": -87}, {"order": "spins opposed in all of the Cu–Cu pairs at 3.87 Å, none at 5.99 Å and none at 6.68 Å", "energy_meV_per_magnetic_atom": -74}, {"order": "spins opposed in all of the Cu–Cu pairs at 3.87 Å, none at 5.99 Å and all at 6.68 Å", "energy_meV_per_magnetic_atom": -74}, {"order": "parallel spins", "energy_meV_per_magnetic_atom": 0}]}, "ground_state": {"method": "r²SCAN+U", "program": "dft", "energy_above_hull_meV_per_atom": 114}, "notes_on_the_results": {"notes": ["By their coarse meshes of k-points, the list's energies can be several meV off.", "The crystal's relaxation began in space group Cmc2_1 with 20 atoms in the primitive cell, and didn't keep that symmetry.", "Spins are opposed in all of the Cu–Cu pairs at 3.87 Å. The spins form alternating (120) layers, 2.6 Å apart. The pairs that O bridges at over 140° are Cu–O–Cu at 3.87 Å (143°), all opposed.", "This is the lowest state found from 25 collinear starts. The list's distances and energies, per Cu, are from rougher runs with fewer k-points, on one structure close to the final one. With the two compared states relaxed and with the full k-points, this state lies 84 meV per Cu below parallel spins. The list leaves out further states, from −52 up.", "Parallel spins gain 174 meV per Cu by a distortion that changes the crystal's symmetry, to which an opposed order led, and the comparison allows for that.", "The electrons with a U may settle in several states, and this is the lowest that a search found in this cell. The orbitals with a U have less symmetry than the starting structure, and the atoms were free to follow.", "The ground state's band edges weren't searched for again with spin–orbit coupling, so its gap with that may be too wide."]}}